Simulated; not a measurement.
{"formula": "CaYCuTeSe2", "space_group": "Cmcm", "property": "point defect", "of": {"defect": "Se on Te's site"}, "method": {"name": "r²SCAN+rVV10 supercell at one k-point, searched from several starting structures in PBEsol, corrected for its size, and set against HSE06's band edges", "program": "VASP 6.6.1, with our DFT code for the band edges and the permittivity, and pydefect 0.10.1 for the correction"}, "notes": ["Charges from +2 to −2 were calculated, in a supercell of 60 atoms whose images lie 11.1 Å apart. There, at one mean-value k-point, away from Γ, VASP relaxed 15 defect structures with PBEsol, and then, with r²SCAN+rVV10, the best at each charge that the defect held. A relaxation stops, often at its first step in the second functional, once it is predicted to gain under 4 meV more in the first or 8 meV in the second, and that gain is counted. One that runs out of steps may have up to 50 meV left. The size correction (after Kumagai and Oba) uses a static permittivity of 13.1 to 17.3 by axis.", "An electron that might trap itself beside it wasn't sought. Only the nearest neighbours are listed, so longer bonds may be left out.", "The remaining notes are on the crystal's structure and ground state.", "r²SCAN+rVV10 puts Cu's and Ag's filled d levels too high, so such a compound's gap is typically 0.6 to 1.1 eV too narrow, and can close."], "caution": "Some of these results are doubtful; see the notes after them.", "structure": {"cell": {"a": 4.034, "b": 13.549, "c": 11.07}, "sites": [["Ca", "4c", 0, 0.2187, 0.25], ["Y", "4a", 0, 0, 0], ["Cu", "4c", 0, 0.5242, 0.25], ["Te", "4c", 0, 0.9013, 0.25], ["Se", "8f", 0, 0.3648, 0.5766]], "relaxed_in": "r²SCAN+rVV10", "starting_structure": "a calculated one from the Open Quantum Materials Database"}, "values": {"host_band_gap_eV": 1.47, "stable_charges": [0], "transition_levels": [], "formation_energy_with_fermi_level_at_valence_band_top_eV": {"0": 0.12}, "formation_energy_with_fermi_level_in_mid_gap_eV": 0.12, "growth_for_these_energies": {"favours_the_defect": "most", "chemical_potentials_from_elements_at_0_K_eV": {"Se": -1.01, "Te": -0.19}, "in_equilibrium_with": ["the phases into which the crystal would decompose, in its place", "solid CaTe from the Materials Project", "solid CaSe from the Materials Project"]}, "opposite_growth": {"chemical_potentials_from_elements_at_0_K_eV": {"Se": -1.03, "Te": -0.19}, "in_equilibrium_with": ["the phases into which the crystal would decompose, in its place", "solid CaTe from the Materials Project", "solid CaY₂Se₄ (structure by analogy)", "solid Y₂Se₃ from the Materials Project"], "adds_to_formation_energy_eV": 0.02}}, "ground_state": {"method": "r²SCAN+rVV10", "program": "our DFT code", "energy_above_hull_meV_per_atom": 41, "magnetic_order": "none"}, "notes_on_the_results": {"notes": ["Aligned by the mean electrostatic potential, HSE06's valence-band top lies 0.36 eV below r²SCAN+rVV10's, and its conduction-band bottom 0.11 eV above r²SCAN+rVV10's, whose gap is 1.00 eV with the supercell's settings. These values leave out spin–orbit coupling, which narrows the ground state's gap by 0.07 eV. Unless it is said below, a deep level stays put while those edges move, so its depth changes by that edge's shift.", "The defect is neutral at every Fermi level, with no level in the gap.", "At a charge of 0, it has 2 Cu at 2.47 Å, 2 Y at 2.94 Å and 2 Ca at 3.12 Å, where Te had 2 Cu at 2.62 Å, 2 Y at 3.07 Å and 2 Ca at 3.19 Å.", "These energies put the crystal 41 meV per atom above its competing phases of other formulas, so it is taken as level with them, which narrows the chemical potentials' range or fixes them."], "on_the_method": {"known_error": "This sort of defect wasn't checked systematically, but donors' levels deeper than 0.1 eV were 0.4 eV from measured ones on average, and anion vacancies' 0.6 eV; formation energies were 0.5 eV off for Schottky and Frenkel pairs, nearly all in halides, and a like calculation of neutral oxygen vacancies was 0.8 eV off."}}, "run_times": {"this_property": ["Our DFT code, r²SCAN single point, 2 runs (12 atoms): 12 s (40 k-points) and 36 s (144 k-points) on 4 vCPUs (AMD EPYC).", "Our DFT code, r²SCAN single point with band energies, 2 runs (12 atoms, 40 k-points): 16 s (bands at 4 k-points) and 27 s (bands at 52 k-points) on 4 vCPUs (AMD EPYC).", "Our DFT code, HSE06 single point with band energies (12 atoms, 81 k-points, bands at 1 k-point): 2.6 min on 16 vCPUs (AMD EPYC).", "Our DFT code, r²SCAN single point with band energies (12 atoms, 96 k-points, bands at 4 k-points): 21 s on 4 vCPUs (Intel Xeon).", "Our DFT code, r²SCAN DFPT Γ-point phonons, permittivity and Born charges with their ground state (12 atoms, 96 k-points, further k-points of its own for the field's response): 2.7 min on 16 vCPUs (Intel Xeon).", "pydefect, finite-size charge corrections, 12 runs: 2 s each on 4 vCPUs (AMD EPYC), summing to 24 s.", "Its runs, timed or not, include those on the perfect crystal, and any on an element, but not those behind its hull of competing phases."]}}